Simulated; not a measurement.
{"title": "On α-AlF₃(01-12) with one added AlF₃ unit, Ga(CH₃)₃ hands one CH₃ to one Al atom, and leaves with one of the surface's halogen atoms", "sort": "barrier of a ligand exchange", "process": "A model of a step in thermal atomic layer etching. Materials and reagents are varied systematically, so this pair needn't be a known or workable etch.", "equation": "F* + Ga(CH₃)₃ → CH₃* + GaF(CH₃)₂", "notation": "A star marks what is bound to the surface. Each gas is the one written molecule, though some would condense or form dimers, as those of Al and Ga do strongly.", "surface": "α-AlF₃(01-12) with one added AlF₃ unit. The reacting atom is the added Al. It starts with 5 F as neighbours, of which 1 F is terminal. Only paths that hand the ligand to that atom were searched.", "series": [{"series": "On fluorides and fluorinated surfaces, Ga(CH₃)₃ hands one CH₃ to a metal atom, and leaves with one of the surface's halogen atoms", "what_changes": "the surface", "here": "α-AlF₃(01-12) with one added AlF₃ unit"}, {"series": "On surfaces of AlF₃, Ga(CH₃)₃ hands one CH₃ to a metal atom, and leaves with one of the surface's halogen atoms", "what_changes": "the face or the site", "here": "α-AlF₃(01-12) with one added AlF₃ unit"}, {"series": "On α-AlF₃(01-12) with one added AlF₃ unit, a reagent hands one CH₃ to one Al atom, and leaves with one of the surface's halogen atoms", "what_changes": "the reagent", "here": "Ga(CH₃)₃"}, {"series": "On α-AlF₃(01-12) with one added AlF₃ unit, M(CH₃)₃ hands one CH₃ to one Al atom, and leaves with one of the surface's halogen atoms", "what_changes": "the central atom M", "here": "Ga"}, {"series": "On α-AlF₃(01-12) with one added AlF₃ unit, GaL₃ hands one L to one Al atom, and leaves with one of the surface's halogen atoms", "what_changes": "the ligand L", "here": "CH₃"}], "method": {"slab": "The slab was cut from the crystal, at r²SCAN+rVV10's lattice, as a stoichiometric and nonpolar one whose ending the learned potential PET-MAD chose. Both its sides were relaxed in r²SCAN+rVV10 before its lowest atoms were held. One formula unit was then put on top, in the lowest place that the potential found, as a model of a rough surface. For this record DFT relaxed all but the 56 held atoms of the slab's 196 (Al₄₉F₁₄₇), in a periodic cell of 13.87 by 13.87 Å at 88° (1.92 nm²) that is 30 Å high.", "dft": "Plane-wave PAW DFT, with a cutoff of 570 eV (around which the plane waves fade out), the Γ point alone, Gaussian smearing of 0.02 eV and a dipole correction. Each gas is one molecule in a box, at the same cutoff. Structures were converged on r²SCAN+rVV10's own forces, to 0.03 eV/Å unless a doubt says otherwise, by our optimiser, in which a learned potential only chooses the next point. Each energy is then a single point with a search for lower electronic states, magnetic ones included. The values in HSE06-D3(BJ), rev-vdW-DF2, RPBE and ωB97M-V are such single points on r²SCAN+rVV10's structures, and not those methods' own minima or saddles. RPBE has no dispersion term, so can put a state that dispersion binds, as it does a large adsorbed molecule, far too high. The values on a finer k-mesh are single points on the same structures.", "search": "Paths were searched with the potential PET-MAD (PET-MAD-S 1.6, learned from r²SCAN without spin), with D3(BJ) added. From 45 choices of reacting atoms it relaxed 224 poses with the bonds half made, tried to climb from 43 of them to saddles, and drove the bonds from 20 other starts, and found 18 paths, repeats included. The choices were of these sorts: Ga goes to a terminal F of the same Al atom; Ga goes to a bridging F of the same Al atom; Ga goes to a bridging F that isn't bonded to that Al atom. 3 of the lowest paths were then tried in DFT. The record gives one that runs downhill from the gas if there is one, and otherwise the lowest, preferring those without side reactions. Each saddle has a negative curvature in DFT, and was followed down on both sides. A lower path, or another reaction altogether, may exist. Any barrier between the gas and the path's start wasn't searched for in DFT. Where a path's products lie above its saddle, it was ranked mostly by their energy in the potential. The potential also searched for deeper bound states, from about 30 starts in which the ligand had already passed.", "zero_point_terms": "They are harmonic, from the vibrations of 19 atoms at and around the reacting bonds, with all the others held.", "warnings": "The optimiser's points go through the program's interface for dynamics, which can warn of a trajectory's energy whenever the search jumps to an unrelated structure. A real change of electronic state at a given structure shows against its single point, and is then listed as a doubt."}, "known_errors": ["This sort missed our check against the temperatures at which chlorosilanes begin to exchange Cl for F on fluoride powders, which tests only an order. Over 14 cases, the path's highest point over the free reagent in r²SCAN+rVV10 put 16 of 22 like pairs (73%) in the measured order, where the mark was 75% and chance gives 50%. No other reagent or sort of surface was tested. Si(CH₃)₄, which doesn't react, lay above SiCl₄ on 5 of the 5 fluorides that have both values, where the mark was 5 of 6. No single step's measured barrier was found.", "A search with twice the effort and another seed led DFT to a highest saddle or a product over 0.1 eV lower in 8 of 28 repeated cases (by up to 1.19 eV), and to another sort of outcome in 3. On bare oxides alone, it found a lower one in 4 of 7. A finer k-mesh changed 14 cases' energies by 0.003 eV on average (0.4% of their mean size), and by at most 0.01.", "Molecules and crystals passed our check of the changes between like cases, against measured or tabulated enthalpies, which include the vibrations that these energies lack. r²SCAN+rVV10's mean errors, with their shares of the enthalpies' mean size, were 0.17 eV (5%) for 19 sublimations of halides, 0.10 eV (9%) for 13 gaseous dimers and adducts, 0.31 eV (33%) for 9 gas reactions that each exchange two to four F for Cl (half of it from InF₃ alone) and 0.33 eV (35%) for 4 reactions that form gaseous acetylacetonates. In the first two groups its values mostly lie above the enthalpies. On r²SCAN+rVV10's structures the four shares were 4, 8, 50 and 52% in HSE06-D3(BJ); 11, 10, 39 and 46% in rev-vdW-DF2; 43, 42, 41 and 53% in RPBE; 4, 5, 35 and 24% in ωB97M-V.", "Energies are electronic ones, extrapolated to no smearing, with no zero-point, thermal or entropy terms and no spin–orbit coupling. They hold for this slab and coverage, and the slab's size wasn't varied for this case."], "doubts": ["Some of these results are doubtful; see the notes after them."], "reacting_bonds": {"site_and_mechanism": "Ga goes to a terminal F of the same Al atom", "bonds_to_form": ["C198–Al193", "Ga197–F195"], "bonds_to_break": ["Ga197–C198"], "bonds_free_to_break_or_stay": ["F195–Al193"]}, "outcome": "One saddle was found on the path. This path's largest rise is from the path's end to the products apart. Off this path, a larger rise is the leaving molecule's desorption (with any later settling of the surface), after the exchange, from the most strongly bound state that a separate search found.", "values": [{"quantity": "barrier, for a part of the step", "definition": "The energy of the saddle less that of the adsorbed complex. The path itself starts 0.99 eV above the latter, and no barrier between those two was calculated.", "eV": {"r²SCAN+rVV10": 1.49, "HSE06-D3(BJ)": 1.45, "rev-vdW-DF2": 1.36, "RPBE": 0.89, "ωB97M-V": 1.45, "r²SCAN+rVV10 on a finer k-mesh": 1.49}, "agreement": "The slab's 4 methods with dispersion span 0.13 eV, or 9% of r²SCAN+rVV10's value.", "zero_point_term_to_add_eV": {"r²SCAN+rVV10": -0.06}}, {"quantity": "saddle's energy from the gas, for a part of the step", "definition": "The energy of the saddle less that of the reactants apart. It's negative where the saddle lies below the gas's level.", "eV": {"r²SCAN+rVV10": 0.02, "HSE06-D3(BJ)": 0.12, "rev-vdW-DF2": 0.19, "RPBE": 0.75, "ωB97M-V": 0.08, "r²SCAN+rVV10 on a finer k-mesh": 0.02}, "agreement": "The slab's 4 methods with dispersion agree on the sign, and span 0.17 eV.", "zero_point_term_to_add_eV": {"r²SCAN+rVV10": 0.05}}, {"quantity": "reverse barrier, for a part of the step", "definition": "The energy of the saddle less that of the path's end.", "eV": {"r²SCAN+rVV10": 1.55, "HSE06-D3(BJ)": 1.61, "rev-vdW-DF2": 1.67, "RPBE": 1.64, "ωB97M-V": 1.61, "r²SCAN+rVV10 on a finer k-mesh": 1.55}, "agreement": "The slab's 4 methods with dispersion span 0.12 eV, or 8% of r²SCAN+rVV10's value.", "zero_point_term_to_add_eV": {"r²SCAN+rVV10": 0.0}}, {"quantity": "largest rise", "definition": "Each method's own largest rise from one state to a later one, between the reactants and the products, among the path's states that it calculated. In r²SCAN+rVV10 it's from the path's end to the products apart.", "eV": {"r²SCAN+rVV10": 1.99, "HSE06-D3(BJ)": 1.93, "rev-vdW-DF2": 1.84, "RPBE": 1.24, "ωB97M-V": 1.97, "r²SCAN+rVV10 on a finer k-mesh": 1.99}, "agreement": "The slab's 4 methods with dispersion span 0.15 eV, or 8% of r²SCAN+rVV10's value.", "zero_point_term_to_add_eV": {"r²SCAN+rVV10": -0.05}}, {"quantity": "adsorption energy", "definition": "The energy of the adsorbed complex less that of the reactants apart. It's negative where the gas binds. That state is a chemically bound adduct, with Ga197–F184 formed. Only places near the reacting sites were searched.", "eV": {"r²SCAN+rVV10": -1.47, "HSE06-D3(BJ)": -1.33, "rev-vdW-DF2": -1.17, "RPBE": -0.14, "ωB97M-V": -1.37, "r²SCAN+rVV10 on a finer k-mesh": -1.47}, "agreement": "The slab's 4 methods with dispersion agree on the sign, and span 0.30 eV, or 20% of r²SCAN+rVV10's value. RPBE, without dispersion, has the same sign as r²SCAN+rVV10.", "zero_point_term_to_add_eV": {"r²SCAN+rVV10": 0.11}}, {"quantity": "reaction energy", "definition": "The energy of the products apart less that of the reactants apart. It's negative where the step releases energy. The surface after was relaxed from this path's end, and may not be in its lowest form.", "eV": {"r²SCAN+rVV10": 0.46, "HSE06-D3(BJ)": 0.43, "rev-vdW-DF2": 0.37, "RPBE": 0.35, "ωB97M-V": 0.44, "r²SCAN+rVV10 on a finer k-mesh": 0.46}, "agreement": "The slab's 4 methods with dispersion agree on the sign, and span 0.09 eV, or 20% of r²SCAN+rVV10's value. RPBE, without dispersion, has the same sign as r²SCAN+rVV10.", "zero_point_term_to_add_eV": {"r²SCAN+rVV10": 0.0}}, {"quantity": "reaction energy before anything leaves", "definition": "The energy of the path's end less that of the reactants apart.", "eV": {"r²SCAN+rVV10": -1.53, "HSE06-D3(BJ)": -1.49, "rev-vdW-DF2": -1.48, "RPBE": -0.89, "ωB97M-V": -1.53, "r²SCAN+rVV10 on a finer k-mesh": -1.53}, "agreement": "The slab's 4 methods with dispersion agree on the sign, and span 0.05 eV, or 3% of r²SCAN+rVV10's value. RPBE, without dispersion, has the same sign as r²SCAN+rVV10.", "zero_point_term_to_add_eV": {"r²SCAN+rVV10": 0.05}}, {"quantity": "desorption energy of what leaves", "definition": "The energy of the products apart less that of the path's end. It includes the surface's relaxation afterwards, and no barrier to it was searched for.", "eV": {"r²SCAN+rVV10": 1.99, "HSE06-D3(BJ)": 1.93, "rev-vdW-DF2": 1.84, "RPBE": 1.24, "ωB97M-V": 1.97, "r²SCAN+rVV10 on a finer k-mesh": 1.99}, "agreement": "The slab's 4 methods with dispersion agree on the sign, and span 0.15 eV, or 8% of r²SCAN+rVV10's value. RPBE, without dispersion, has the same sign as r²SCAN+rVV10.", "zero_point_term_to_add_eV": {"r²SCAN+rVV10": -0.05}}, {"quantity": "energy of the deepest bound state that a separate search found", "definition": "From the reactants apart. The potential proposed it, and DFT relaxed it. The way into it wasn't calculated. In it the exchange is done, and the molecule that is to leave is still adsorbed. It has the bonds Al17–F195 1.76, F179–Ga197 2.03, Al193–C198 1.92, F195–Ga197 1.96, Ga197–C202 1.93 and Ga197–C206 1.93 Å.", "eV": {"r²SCAN+rVV10": -2.43, "HSE06-D3(BJ)": -2.29, "rev-vdW-DF2": -2.14, "RPBE": -1.22, "ωB97M-V": -2.38, "r²SCAN+rVV10 on a finer k-mesh": -2.43}, "agreement": "The slab's 4 methods with dispersion agree on the sign, and span 0.29 eV, or 12% of r²SCAN+rVV10's value. RPBE, without dispersion, has the same sign as r²SCAN+rVV10."}, {"quantity": "rise from that state", "definition": "The energy of the leaving gas and the surface after the step, less that state's. It is the leaving molecule's desorption (with any later settling of the surface), after the exchange, from the most strongly bound state that a separate search found. It matters only if the molecule reaches that state. The other values count from the path's own states.", "eV": {"r²SCAN+rVV10": 2.89, "HSE06-D3(BJ)": 2.72, "rev-vdW-DF2": 2.5, "RPBE": 1.57, "ωB97M-V": 2.82, "r²SCAN+rVV10 on a finer k-mesh": 2.89}, "agreement": "The slab's 4 methods with dispersion span 0.39 eV, or 13% of r²SCAN+rVV10's value."}], "notes": ["Where two minima follow each other on the path, the saddle between them wasn't located. They can differ in conformation or in bonding.", "The potential also found a route to the products apart with no saddle, whose top it puts at +0.2 eV, so the gas may be able to leave without crossing this one.", "No rate is given, since the barrier or the vibrations that were calculated don't support one."], "states": {"about": "All of these are r²SCAN+rVV10's, unless a key names another method. An atom's number is its place in the cell, and a bonded neighbour is any atom within about 1.3 times the sum of the covalent radii, which at a saddle can be a mere contact. Energies count from the surface before the step, with any arriving gas far away. An imaginary wavenumber is from DFT's curvature along a direction that the optimiser's model gave, so its size is a lower limit. Stiff vibrations are the harmonic ones above 1300 cm⁻¹, of the atoms around the reacting bonds alone. A slab's gap and edges are those of the whole thin slab at its k-points, surface states and underside included, so they aren't the material's own. Where a molecule has no bound empty level, its LUMO is a state of its box. The dipole is the whole cell's, and is positive where its positive end is on top.", "in_order": [{"state": "the surface before the step", "is": "a minimum", "lengths_Å": {"F195–Al193": 1.63}, "bonded_neighbours_Å": {"Al193": "F195 1.63, F181 1.83, F196 1.84, F194 1.84, F183 1.85", "F195": "Al193 1.63"}, "bader_charges_e": {"Al193": 2.64, "F195": -0.86}, "gap_eV": {"r²SCAN+rVV10": 6.67, "HSE06-D3(BJ)": 8.11}, "band_edges_from_the_vacuum_eV": {"r²SCAN+rVV10": {"highest_filled": -9.94, "lowest_empty": -3.27}, "HSE06-D3(BJ)": {"highest_filled": -11.13, "lowest_empty": -3.02}}, "dipole_e_Å": 0.18}, {"state": "the arriving gas", "is": "a molecule of GaC₃H₉", "lengths_Å": {"Ga197–C198": 1.96}, "bonded_neighbours_Å": {"Ga197": "C198 1.96, C206 1.96, C202 1.96", "C198": "H199 1.09, H200 1.09, H201 1.09, Ga197 1.96"}, "bader_charges_e": {"Ga197": 1.31, "C198": -0.41}, "homo_lumo_gap_eV": {"r²SCAN+rVV10": 5.43, "HSE06-D3(BJ)": 6.16}}, {"state": "the adsorbed complex", "is": "a minimum off the path, the lowest that was found with the gas whole, which may lie at another site", "energy_eV": -1.47, "lengths_Å": {"Ga197–C198": 2.3, "C198–Al29": 2.04, "Ga197–F184": 2.05}, "bonded_neighbours_Å": {"Al29": "F137 1.80, F117 1.81, F98 1.83, F79 1.87, F80 1.87, C198 2.04", "F184": "Al48 1.75, Ga197 2.05", "Ga197": "C206 1.93, C202 1.95, C198 2.30, F184 2.05", "C198": "H201 1.09, H199 1.09, H200 1.09, Al29 2.04, Ga197 2.30"}, "bader_charges_e": {"Al29": 2.62, "F184": -0.85, "Ga197": 1.43, "C198": -0.71, "sum over the atoms from the gas": 0.1}, "gap_eV": {"r²SCAN+rVV10": 5.06, "HSE06-D3(BJ)": 5.91}, "dipole_e_Å": 1.12, "other_bonds_since_the_reactants": "Al29–C198 and F184–Ga197 formed"}, {"state": "the path's start", "is": "a minimum", "energy_eV": -0.48, "lengths_Å": {"C198–Al193": 3.68, "Ga197–F195": 2.41, "Ga197–C198": 1.97, "F195–Al193": 1.65}}, {"state": "the saddle", "is": "a saddle", "energy_eV": 0.02, "lengths_Å": {"C198–Al193": 2.44, "Ga197–F195": 2.07, "Ga197–C198": 2.08, "F195–Al193": 1.72}, "angles_deg": {"Ga197–C198–Al193": 78, "F195–Al193–C198": 84, "C198–Ga197–F195": 86, "Al193–F195–Ga197": 98}, "imaginary_wavenumber_per_cm": 83, "bonded_neighbours_Å": {"Al193": "F195 1.72, F194 1.87, F181 1.88, F183 1.88, F196 1.94, C198 2.44", "F195": "Al193 1.72, Ga197 2.07", "Ga197": "C202 1.94, C206 1.96, C198 2.08, F195 2.07", "C198": "H199 1.09, H200 1.09, H201 1.10, Ga197 2.08, Al193 2.44"}, "bader_charges_e": {"Al193": 2.63, "F195": -0.86, "Ga197": 1.41, "C198": -0.62}, "gap_eV": {"r²SCAN+rVV10": 4.4, "HSE06-D3(BJ)": 5.24}, "dipole_e_Å": 0.89}, {"state": "intermediate 1", "is": "a minimum", "energy_eV": -0.02, "lengths_Å": {"C198–Al193": 2.09, "Ga197–F195": 1.95, "Ga197–C198": 2.31, "F195–Al193": 1.81}}, {"state": "the path's end", "is": "a minimum", "energy_eV": -1.53, "lengths_Å": {"C198–Al193": 1.9, "Ga197–F195": 2.08, "Ga197–C198": 4.62, "F195–Al193": 1.73}, "bonded_neighbours_Å": {"Al193": "F195 1.73, F181 1.75, F196 1.76, C198 1.90", "F195": "Al193 1.73, Ga197 2.08", "Ga197": "C202 1.92, C206 1.93, F180 2.01, F195 2.08", "C198": "H201 1.09, H200 1.09, H199 1.09, Al193 1.90"}, "bader_charges_e": {"Al193": 2.53, "F195": -0.87, "Ga197": 1.5, "C198": -0.82}, "gap_eV": {"r²SCAN+rVV10": 5.8, "HSE06-D3(BJ)": 6.63}, "dipole_e_Å": 1.45, "other_bonds_since_the_reactants": "F180–Ga197 formed, and F183–Al193 and Al193–F194 parted"}, {"state": "the surface after the step", "is": "a minimum", "lengths_Å": {"C198–Al193": 1.91}, "stiff_vibrations_per_cm": [1449, 1452, 3026, 3104, 3107], "bonded_neighbours_Å": {"Al193": "F181 1.85, F196 1.88, F194 1.88, F183 1.89, C198 1.91", "C198": "H199 1.09, H200 1.09, H201 1.09, Al193 1.91"}, "bader_charges_e": {"Al193": 2.55, "C198": -0.77}, "gap_eV": {"r²SCAN+rVV10": 5.41, "HSE06-D3(BJ)": 6.39}, "band_edges_from_the_vacuum_eV": {"r²SCAN+rVV10": {"highest_filled": -8.27, "lowest_empty": -2.85}, "HSE06-D3(BJ)": {"highest_filled": -8.99, "lowest_empty": -2.6}}, "dipole_e_Å": 0.62}, {"state": "the leaving gas", "is": "a molecule of GaC₂H₆F", "lengths_Å": {"Ga197–F195": 1.77}, "bonded_neighbours_Å": {"F195": "Ga197 1.77", "Ga197": "F195 1.77, C206 1.94, C202 1.94"}, "bader_charges_e": {"F195": -0.76, "Ga197": 1.49}, "homo_lumo_gap_eV": {"r²SCAN+rVV10": 5.88, "HSE06-D3(BJ)": 6.66}}]}, "structures": {"about": "Positions in Å of the reacting groups and the atoms that hold them, with the vacuum along +z. The minima and saddles are r²SCAN+rVV10's. The slab is periodic in its plane, so two bonded atoms may be printed a cell apart.", "the path's start": "F180 7.35 4.23 16.62; F181 3.50 0.83 16.40; F183 1.06 3.36 16.55; Al193 2.29 2.07 16.95; F194 1.08 0.81 16.40; F195 2.29 2.08 18.60; F196 3.59 3.25 16.41; Ga197 0.46 3.09 19.79; C198 -0.87 1.99 18.84; H199 -1.06 2.32 17.81; H200 -0.59 0.94 18.81; H201 -1.83 2.04 19.36; C202 1.14 2.54 21.54; H203 0.46 2.88 22.33; H204 1.21 1.46 21.62; H205 2.12 2.98 21.74; C206 0.79 4.93 19.14; H207 1.79 5.02 18.72; H208 0.07 5.23 18.38; H209 0.73 5.65 19.96", "the saddle": "F180 7.39 4.23 16.64; F181 3.48 0.81 16.39; F183 1.09 3.37 16.56; Al193 2.26 2.02 17.16; F194 1.11 0.75 16.38; F195 3.26 2.11 18.55; F196 3.54 3.24 16.36; Ga197 1.84 2.85 19.86; C198 0.48 1.69 18.80; H199 -0.20 1.97 18.00; H200 0.62 0.60 18.79; H201 -0.14 1.84 19.70; C202 2.31 1.97 21.53; H203 1.59 2.21 22.31; H204 2.34 0.89 21.41; H205 3.29 2.31 21.87; C206 1.80 4.75 19.39; H207 2.48 4.95 18.56; H208 0.80 5.05 19.08; H209 2.11 5.37 20.23", "the path's end": "F180 7.21 4.14 16.55; F181 3.77 0.89 16.46; F183 0.31 4.26 16.50; Al193 3.98 2.21 17.58; F194 1.00 0.16 16.41; F195 5.63 2.05 18.08; F196 4.33 3.49 16.43; Ga197 7.04 3.52 18.46; C198 2.56 2.50 18.81; H199 1.71 2.92 18.27; H200 2.22 1.56 19.25; H201 2.81 3.19 19.62; C202 8.63 2.47 18.70; H203 8.53 1.83 19.57; H204 8.83 1.84 17.83; H205 9.49 3.12 18.85; C206 5.88 4.90 19.13; H207 5.15 5.20 18.38; H208 5.36 4.57 20.03; H209 6.47 5.79 19.39", "the deeper bound state": "Al17 7.39 0.35 14.74; F179 6.97 -2.68 16.51; F181 3.50 0.83 16.37; F183 1.03 3.38 16.58; Al193 2.30 2.06 17.05; F194 1.06 0.81 16.40; F195 7.77 -0.03 16.42; F196 3.59 3.26 16.41; Ga197 7.58 -1.32 17.89; C198 2.37 1.98 18.96; H199 2.20 0.96 19.31; H200 3.34 2.29 19.34; H201 1.62 2.61 19.43; C202 5.89 -0.80 18.65; H203 5.97 0.18 19.12; H204 5.14 -0.74 17.86; H205 5.55 -1.51 19.40; C206 9.38 -1.89 18.27; H207 10.08 -1.16 17.85; H208 9.55 -1.96 19.35; H209 9.56 -2.87 17.84"}, "notes_on_the_results": {"doubts": ["Ga197–C198 parted between intermediate 1 and the path's end, where no saddle was located, so the saddles given are those of other parts of the step.", "The path's start lies 0.99 eV above the adsorbed complex. No path up to it was converged, so a higher saddle may lie there.", "The barrier counts from a state in which one of the gas's ligands is also bonded to another metal atom than the reacting one, and so includes its release from there.", "In the adsorbed complex, from which the barrier counts, the gas is bonded to Al29 and F184 and not to the reacting site. In r²SCAN+rVV10 0.99 eV of that value is its move from there to the path's start."]}, "run_times": ["search for a molecule's low forms with the learned potential OrbMol-v2, 2 runs (10 to 13 atoms): 24 to 27 s each on 8 vCPUs (AMD EPYC).", "search for the step's paths with the learned potential PET-MAD and D3(BJ) (209 atoms): 20,677 s on 16 vCPUs (AMD EPYC).", "r²SCAN+rVV10 relaxation, with the learned potential PET-MAD choosing the steps, 12 runs (196 to 209 atoms): 115 to 1,188 s each on 16 vCPUs (AMD EPYC, AMD EPYC 9755, Intel Xeon, Intel Xeon 6975P-C).", "r²SCAN+rVV10 single point, with a search for lower electronic states, 20 runs (196 to 209 atoms): 101 to 505 s each on 16 vCPUs (AMD EPYC, AMD EPYC 9755, Intel Xeon, Intel Xeon 6975P-C).", "r²SCAN+rVV10 relaxation of a molecule in the DFT code, with the learned potential PET-MAD choosing the steps, 3 runs (10 to 13 atoms): 33 to 38 s each on 8 vCPUs (AMD EPYC, AMD EPYC 9755).", "r²SCAN+rVV10 single point of a molecule in the DFT code, with a search for lower electronic states, 9 runs (10 to 13 atoms): 36 to 72 s each on 8 vCPUs (AMD EPYC, AMD EPYC 9755).", "r²SCAN+rVV10 search for saddles and their ends in the DFT code, with the learned potential PET-MAD choosing the steps (209 atoms): 14,012 s on 16 vCPUs (AMD EPYC 9755).", "rev-vdW-DF2 single point of a molecule in the DFT code, with a search for lower electronic states, 4 runs (10 to 13 atoms): 23 to 47 s each on 8 vCPUs (AMD EPYC, AMD EPYC 9755, Intel Xeon).", "RPBE single point of a molecule in the DFT code, with a search for lower electronic states, 4 runs (10 to 13 atoms): 12 to 22 s each on 8 vCPUs (AMD EPYC, AMD EPYC 9755).", "HSE06-D3(BJ) single point of a molecule in the DFT code, with a search for lower electronic states, 3 runs (10 to 13 atoms): 35 to 42 s each on 8 vCPUs (AMD EPYC, AMD EPYC 9755, Intel Xeon).", "ωB97M-V single point of a molecule in the DFT code, with a search for lower electronic states, 2 runs (10 to 13 atoms): 85 to 101 s each on 8 vCPUs (AMD EPYC, AMD EPYC 9755).", "rev-vdW-DF2 single point, with a search for lower electronic states, 4 runs (196 to 209 atoms): 75 to 151 s each on 16 vCPUs (AMD EPYC, AMD EPYC 9755).", "RPBE single point, with a search for lower electronic states, 4 runs (196 to 209 atoms): 74 to 115 s each on 16 vCPUs (AMD EPYC, AMD EPYC 9755, Intel Xeon).", "HSE06-D3(BJ) single point, with a search for lower electronic states, 3 runs (196 to 199 atoms): 17 to 22 s each on one H200.", "ωB97M-V single point, with a search for lower electronic states, 2 runs (196 to 209 atoms): 44 to 57 s each on one H100.", "rev-vdW-DF2 single points on 4 structures in the DFT code, with a search for lower electronic states (209 atoms): 761 s on 16 vCPUs (AMD EPYC 9755).", "RPBE single points on 4 structures in the DFT code, with a search for lower electronic states (209 atoms): 451 s on 16 vCPUs (Intel Xeon 6975P-C).", "HSE06-D3(BJ) single points on 4 structures in the DFT code, with a search for lower electronic states (209 atoms): 103 s on one H100.", "ωB97M-V single points on 4 structures in the DFT code, with a search for lower electronic states (209 atoms): 211 s on one H100.", "r²SCAN+rVV10 single points on 4 structures in the DFT code, with a search for lower electronic states (209 atoms): 2,177 s on 16 vCPUs (Intel Xeon 6975P-C).", "r²SCAN+rVV10 force constants by finite differences in the DFT code, 5 runs (196 to 209 atoms): 732 to 3,953 s each on 16 vCPUs (AMD EPYC, AMD EPYC 9755, Intel Xeon 6975P-C).", "r²SCAN+rVV10 force constants by finite differences in the DFT code, 2 runs (10 to 13 atoms): 337 to 523 s each on 8 vCPUs (AMD EPYC, AMD EPYC 9755).", "search for bound states with the learned potential PET-MAD and D3(BJ) (209 atoms): 419 s on 16 vCPUs (Intel Xeon).", "HSE06-D3(BJ) single point, with a search for lower electronic states (209 atoms): 22 s on one H100.", "ωB97M-V single point, with a search for lower electronic states, 2 runs (196 to 199 atoms): 52 to 60 s each on one H200.", "search for low forms with the learned potential PET-MAD and D3(BJ) (199 atoms): 2,636 s on 16 vCPUs (Intel Xeon).", "r²SCAN+rVV10 relaxation of a molecule in the DFT code, with the learned potential OrbMol-v2 choosing the steps, 2 runs (10 to 13 atoms): 18 to 20 s each on 16 vCPUs (AMD EPYC).", "HSE06-D3(BJ) single point of a molecule in the DFT code, with a search for lower electronic states (13 atoms): 14 s on one H200.", "ωB97M-V single point of a molecule in the DFT code, with a search for lower electronic states, 2 runs (10 to 13 atoms): 19 to 20 s each on one H200.", "a run of the DFT code that needed more memory (10 atoms): 65 s on 8 vCPUs (AMD EPYC)."]}